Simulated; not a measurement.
{"formula": "FeNiRuGe", "space_group": "F-43m", "property": "orbital make-up of the electronic states", "method": {"name": "r²SCAN, with Löwdin's projections of the states", "program": "our DFT code", "known_error": "In our tests on 61 crystals, our DFT code and VASP agreed within 0.05 eV on a centre and 1 point on a share nine times in ten, but another choice of orbitals often changes a share by 10 to 60% of itself, and typically moves a centre by 0.1 eV, or by 0.3 for an early metal's d and 0.7 for a metal's p."}, "notes": ["Our DFT code projects the states on free atoms' orbitals, made orthogonal by Löwdin's method, and our own script averages over energy, so counts and shares are approximate.", "A shell's centre is the mean energy of the middle 80% of its filled states, over all its element's atoms, and its marks are the means around their 10% and 90% points. Its count includes its share of the bonds, so a formally empty shell has one too.", "Energies are from the Fermi level, and states are counted down to −12 eV, or −17 for Ge 4s and Ge 4p. A shell may have gaps between its marks, so its centre is a mean and needn't be a level. Weight in a distant band can pull a mark far out, and the centre too.", "Densities of states are of both spins, and are converged to about 5%, except beside narrow peaks and in dips. Those at the Fermi level are averaged over about 0.1 eV, so beside a steep edge they take in its tail.", "The rest of the states lies in shells that aren't named, such as most elements' outer s, or in no orbital, as between the atoms. Most metals' empty p shells aren't projected on, so their neighbours' counts and shares take in part of that weight.", "The remaining notes are on the crystal's structure and ground state.", "r²SCAN puts the magnetic metals Cr, Fe and Co too low in energy beside many of their compounds, so one that has been made can seem unstable, most of all where that element is among its competing phases.", "r²SCAN can give a metal moments that are too large, or that the real one lacks, and can choose the wrong order."], "values": {"filled_shells": {"Fe 3d": {"electrons_per_atom": 6.6, "centre_eV": -3.69, "lower_mark_eV": -5.5, "upper_mark_eV": -1.4}, "Ni 3d": {"electrons_per_atom": 8.9, "centre_eV": -2.44, "lower_mark_eV": -4.3, "upper_mark_eV": -1.0}, "Ru 4d": {"electrons_per_atom": 7.6, "centre_eV": -3.17, "lower_mark_eV": -6.0, "upper_mark_eV": -1.1}, "Ge 4s": {"electrons_per_atom": 1.4, "centre_eV": -10.47, "lower_mark_eV": -11.6, "upper_mark_eV": -5.8}, "Ge 4p": {"electrons_per_atom": 3.1, "centre_eV": -5.07, "lower_mark_eV": -7.1, "upper_mark_eV": -2.1}}, "states_at_the_fermi_level_per_eV_per_atom": 1.18, "mean_states_per_eV_per_atom_in_ranges_from_the_fermi_level": {"−1.5 to 0 eV": 0.64, "−0.3 to 0 eV": 0.89, "0 to 0.3 eV": 1.11, "0 to 1.5 eV": 0.86}, "shares_at_the_fermi_level_percent": {"Ni 3d": 33, "Fe 3d": 28, "Ru 4d": 26, "Ge 4p": 8, "Ge 4s": 1, "the rest": 4}, "states_at_the_fermi_level_per_eV_per_atom_of_its_element": {"Fe 3d": 1.31, "Ni 3d": 1.58, "Ru 4d": 1.23, "Ge 4s": 0.032, "Ge 4p": 0.36}}, "structure": {"cell": {"a": 5.861}, "sites": [["Fe", "4a", 0, 0, 0], ["Ni", "4c", 0.25, 0.25, 0.25], ["Ru", "4d", 0.75, 0.75, 0.75], ["Ge", "4b", 0.5, 0.5, 0.5]], "relaxed_in": "r²SCAN", "starting_structure": "a calculated one from the Open Quantum Materials Database"}, "ground_state": {"method": "r²SCAN", "program": "our DFT code", "energy_above_hull_meV_per_atom": 102, "magnetic_order": "ferromagnetic"}, "notes_on_the_results": {"notes": ["Within 1.5 eV of the Fermi level the density of states, per eV and atom and averaged over about 0.1 eV, is highest (1.38) at +0.10 eV. It stays above half of that from −0.23 to +0.23 eV. Within 1.5 eV of the Fermi level it is lowest (0.15) at −0.65 eV."]}, "run_times": {"this_property": ["Our DFT code, r²SCAN single point with density of states, 2 runs (4 atoms, 19×19×19 k-mesh for the density of states, spin-polarised): 89 s (11×11×11 k-mesh) and 3.2 min (16×16×16 k-mesh) on 4 vCPUs (Intel Xeon)."]}}